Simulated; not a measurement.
{"formula": "Sr5OSe4", "space_group": "I4", "property": "orbital make-up of the electronic states", "method": {"name": "r²SCAN+rVV10, with Löwdin's projections of the states", "program": "our DFT code", "known_error": "In our tests on 61 crystals, our DFT code and VASP agreed within 0.05 eV on a centre and 1 point on a share nine times in ten, but another choice of orbitals often changes a share by 10 to 60% of itself, and typically moves a centre by 0.1 eV, or by 0.3 for an early metal's d and 0.7 for a metal's p."}, "notes": ["Our DFT code projects the states on free atoms' orbitals, made orthogonal by Löwdin's method, and our own script averages over energy, so counts and shares are approximate.", "A shell's centre is the mean energy of the middle 80% of its filled states, over all its element's atoms, and its marks are the means around their 10% and 90% points. Its count includes its share of the bonds, so a formally empty shell has one too.", "What a shell has below the lowest energy that is counted, as in the 2s bands of N, O and F, is left out, so its count can be short.", "Energies are from the valence-band top, and states are counted down to −12 eV. A shell may have gaps between its marks, so its centre is a mean and needn't be a level. Weight in a distant band can pull a mark far out, and the centre too.", "The shares of the highest filled and the lowest empty state are means over any states that are degenerate with them. Those within 0.3 eV can differ, since a flatter band nearby can outweigh that state.", "The rest of the states lies in shells that aren't named, such as most elements' outer s, or in no orbital, as between the atoms. Most metals' empty p shells aren't projected on, so their neighbours' counts and shares take in part of that weight.", "The empty d shell of Sr is projected on for the shares, and not for the counts.", "The d shell of Sr is wide enough to take in part of the neighbours' states, so its weight in the filled states can be too high.", "These states are calculated without spin–orbit coupling, which would split Se 4p.", "The remaining notes are on the crystal's structure and ground state.", "The gap in r²SCAN+rVV10 is typically 20 to 30% too narrow, by our tests."], "values": {"filled_shells": {"O 2p": {"electrons_per_atom": 5.4, "centre_eV": -1.3, "lower_mark_eV": -1.9, "upper_mark_eV": -1.0}, "Se 4p": {"electrons_per_atom": 5.4, "centre_eV": -1.18, "lower_mark_eV": -2.1, "upper_mark_eV": -0.5}}, "shares_within_0.3_eV_of_the_valence_band_top_percent": {"Se 4p": 89, "Sr 4d": 6, "O 2p": 2, "the rest": 2}, "shares_within_0.3_eV_of_the_conduction_band_bottom_percent": {"Sr 4d": 93, "Se 4p": 2, "O 2p": 1, "the rest": 3}, "shares_of_the_highest_filled_state_percent": {"Se 4p": 93, "O 2p": 3, "Sr 4d": 1, "the rest": 2}, "shares_of_the_lowest_empty_state_percent": {"Sr 4d": 96, "Se 4p": 1, "the rest": 3}}, "structure": {"cell": {"a": 9.5, "c": 6.189}, "sites": [["Sr", "2a", 0, 0, 0], ["Sr", "8c", 0.0897, 0.2728, 0.441], ["O", "2a", 0, 0, 0.3921], ["Se", "8c", 0.0937, 0.2998, 0.9382]], "relaxed_in": "r²SCAN+rVV10", "starting_structure": "a calculated one from the Alexandria database"}, "ground_state": {"method": "r²SCAN+rVV10", "program": "our DFT code", "energy_above_hull_meV_per_atom": 109, "magnetic_order": "none"}, "run_times": {"this_property": ["Our DFT code, r²SCAN+rVV10 single point with density of states, 2 runs (10 atoms, 5×5×5 k-mesh, 11×11×11 k-mesh for the density of states): 55 to 61 s each on 16 vCPUs (AMD EPYC).", "Of these, the runs added for the analysis of the shells (methods run: r²SCAN+rVV10) used 15 vCPU-minutes.", "Of these, the runs added for the analysis of the band edges (methods run: r²SCAN+rVV10) used 16 vCPU-minutes.", "A calculation may also rest on runs that weren't added for it."]}}